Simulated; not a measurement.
{"formula": "SrCaLaSbO6", "space_group": "Pc", "property": "electronic permittivity and Born charges", "method": {"name": "HSE06 perturbation theory, with the ions held, on the structure from r²SCAN", "program": "dft", "known_error": "In our tests of HSE06 on 19 crystals without moments, the electronic permittivity was typically 2% from the measured one, and at worst 35% too low."}, "notes": ["The indices and the reflectance, at normal incidence, hold well below the gap and above the vibrations, and the polarisability is by Clausius and Mossotti's relation. A single permittivity is a mean over directions, and the single index and the reflectance follow from the mean electronic permittivity. The principal indices are listed lowest first, and the birefringence is their spread.", "Tensors have x along a and y in the plane of a and b, and a Born tensor is that of the atom at its site's listed position, with a row for each direction of the field. An element's sites are numbered in the structure's order.", "The structure's stability wasn't tested in HSE06.", "The values leave out spin–orbit coupling.", "The remaining notes are on the crystal's structure and ground state.", "The gap in r²SCAN is typically 20 to 30% too narrow, by our tests."], "structure": {"cell": {"a": 5.767, "b": 5.931, "c": 10.051, "beta": 124.88}, "sites": [["Sr", "2a", 0, 0.2077, 0], ["Ca", "2a", 0.2615, 0.2449, 0.7501], ["La", "2a", 0.5228, 0.3019, 0.4978], ["Sb", "2a", 0.7616, 0.2488, 0.2505], ["O", "2a", 0.0984, 0.2163, 0.4804], ["O", "2a", 0.4425, 0.291, 0.0194], ["O", "2a", 0.5315, 0.0674, 0.3018], ["O", "2a", 0.6254, 0.481, 0.8066], ["O", "2a", 0.878, 0.0326, 0.6934], ["O", "2a", 0.9918, 0.4433, 0.2071]], "relaxed_in": "r²SCAN", "starting_structure": "a calculated one from the Alexandria database"}, "values": {"electronic_permittivity": 3.63, "refractive_index": 1.91, "principal_refractive_indices": [1.894, 1.908, 1.917], "birefringence": 0.024, "reflectance_below_the_gap": 0.097, "electronic_polarisability_Å3_per_formula_unit": 15.7, "electronic_permittivity_tensor": [[3.67, 0, -0.02], [0, 3.64, 0], [-0.02, 0, 3.59]], "born_charges_e": [{"site": "Sr", "mean": 2.48, "tensor": [[2.55, -0.12, -0.03], [-0.04, 2.5, 0.05], [0.02, 0.07, 2.39]]}, {"site": "Ca", "mean": 2.54, "tensor": [[2.51, -0.13, 0.17], [0.02, 2.59, 0.08], [-0.06, 0.11, 2.52]]}, {"site": "La", "mean": 4.05, "tensor": [[4.19, -0.22, -0.18], [-0.22, 4.09, -0.01], [0.04, 0.18, 3.87]]}, {"site": "Sb", "mean": 4.52, "tensor": [[4.53, -0.07, 0.02], [-0.23, 4.49, -0.14], [-0.21, 0.01, 4.54]]}, {"site": "O1", "mean": -2.31, "tensor": [[-2.64, -0.24, -0.35], [-0.24, -1.74, 0.06], [-0.29, 0.03, -2.55]]}, {"site": "O2", "mean": -2.25, "tensor": [[-1.9, -0.2, -0.13], [-0.19, -2.23, 0.19], [-0.11, 0.17, -2.6]]}, {"site": "O3", "mean": -2.28, "tensor": [[-2.51, -0.19, 0.31], [-0.2, -2.3, -0.18], [0.37, -0.19, -2.04]]}, {"site": "O4", "mean": -2.23, "tensor": [[-2.29, -0.26, 0.34], [-0.26, -2.37, 0.01], [0.36, 0.03, -2.02]]}, {"site": "O5", "mean": -2.3, "tensor": [[-2.04, -0.21, 0.01], [-0.31, -2.81, 0.52], [0.02, 0.52, -2.05]]}, {"site": "O6", "mean": -2.23, "tensor": [[-2.4, -0.28, -0.15], [-0.26, -2.23, 0.19], [-0.12, 0.17, -2.06]]}]}, "ground_state": {"method": "r²SCAN", "program": "dft", "energy_above_hull_meV_per_atom": 0, "magnetic_order": "none"}, "run_times": {"this_property": ["HSE06 single point (20 atoms, 8 k-points): 12 s on 16 vCPUs (AMD EPYC).", "HSE06 DFPT permittivity and Born charges with their ground state (20 atoms, 8 k-points, further k-points of its own for the field's response): 3.0 min on 16 vCPUs (Intel Xeon).", "Together these used 51 vCPU-minutes."]}}